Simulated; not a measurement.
{"formula": "Ba3InTi2O9", "space_group": "P-3m1", "property": "orbital make-up of the electronic states", "method": {"name": "r²SCAN, with Löwdin's projections of the states", "program": "our DFT code", "known_error": "In our tests on 61 crystals, our DFT code and VASP agreed within 0.05 eV on a centre and 1 point on a share nine times in ten, but another choice of orbitals often changes a share by 10 to 60% of itself, and typically moves a centre by 0.1 eV, or by 0.3 for an early metal's d and 0.7 for a metal's p."}, "notes": ["Our DFT code projects the states on free atoms' orbitals, made orthogonal by Löwdin's method, and our own script averages over energy, so counts and shares are approximate.", "A shell's centre is the mean energy of the middle 80% of its filled states, over all its element's atoms, and its marks are the means around their 10% and 90% points. Its count includes its share of the bonds, so a formally empty shell has one too.", "What a shell has below the lowest energy that is counted, as in the 2s bands of N, O and F, is left out, so its count can be short.", "Energies are from the Fermi level, and states are counted down to −12 eV, or −17 for Ba 5p and In 5s. A shell may have gaps between its marks, so its centre is a mean and needn't be a level. Weight in a distant band can pull a mark far out, and the centre too.", "Densities of states are of both spins, and are converged to about 5%, except beside narrow peaks and in dips. Those at the Fermi level are averaged over about 0.1 eV, so beside a steep edge they take in its tail.", "The rest of the states lies in shells that aren't named, such as most elements' outer s, or in no orbital, as between the atoms. Most metals' empty p shells aren't projected on, so their neighbours' counts and shares take in part of that weight.", "The empty d shell of Ba is projected on for the shares, and not for the counts.", "The d shell of Ba is wide enough to take in part of the neighbours' states, so its weight at the Fermi level can be too high.", "These states are calculated without spin–orbit coupling, which would split Ba 5p and In 5p.", "The remaining notes are on the crystal's structure and ground state.", "r²SCAN can give a metal moments that are too large, or that the real one lacks, and can choose the wrong order."], "caution": "The crystal's structure or ground state is in some doubt; see the notes after the results.", "values": {"filled_shells": {"Ba 5p": {"electrons_per_atom": 5.9, "centre_eV": -10.23, "lower_mark_eV": -10.5, "upper_mark_eV": -8.9}, "In 5s": {"electrons_per_atom": 0.5, "centre_eV": -5.27, "lower_mark_eV": -5.3, "upper_mark_eV": -4.7}, "In 5p": {"electrons_per_atom": 0.7, "centre_eV": -3.38, "lower_mark_eV": -6.7, "upper_mark_eV": -1.5}, "Ti 3d": {"electrons_per_atom": 2.0, "centre_eV": -2.74, "lower_mark_eV": -4.0, "upper_mark_eV": -1.7}, "O 2p": {"electrons_per_atom": 5.0, "centre_eV": -1.79, "lower_mark_eV": -3.7, "upper_mark_eV": -0.4}}, "states_at_the_fermi_level_per_eV_per_atom": 0.36, "mean_states_per_eV_per_atom_in_ranges_from_the_fermi_level": {"−1.5 to 0 eV": 0.97, "−0.3 to 0 eV": 0.61, "0 to 0.3 eV": 0.22, "0 to 1.5 eV": 0.044}, "shares_at_the_fermi_level_percent": {"O 2p": 95, "Ba 5d": 2, "Ti 3d": 1, "the rest": 2}, "states_at_the_fermi_level_per_eV_per_atom_of_its_element": {"Ba 5d": 0.034, "In 5s": 0.0, "In 5p": 0.014, "Ti 3d": 0.014, "O 2p": 0.57}}, "structure": {"cell": {"a": 5.768, "c": 7.094}, "sites": [["Ba", "1a", 0, 0, 0], ["Ba", "2d", "1/3", "2/3", 0.328], ["In", "1b", 0, 0, 0.5], ["Ti", "2d", "1/3", "2/3", 0.8251], ["O", "3e", 0.5, 0, 0], ["O", "6i", 0.1742, 0.8258, 0.6789]], "relaxed_in": "r²SCAN", "starting_structure": "a calculated one from the Alexandria database"}, "ground_state": {"method": "r²SCAN", "program": "our DFT code", "energy_above_hull_meV_per_atom": 28, "magnetic_order": "ferromagnetic", "kind_of_order_is_decided_in_this_method": false}, "notes_on_the_results": {"notes": ["Within 1.5 eV of the Fermi level the density of states, per eV and atom and averaged over about 0.1 eV, is highest (1.28) at −0.80 eV. Within 1.5 eV of the Fermi level it is lowest (0.000) at the upper end of that range.", "The remaining notes are on the crystal's structure and ground state.", "The magnetic order is undecided, since the lowest states are too close to rank with confidence.", "The ground state's Fermi level lies about 0.3 eV below a gap of about 3.1 eV, with 1 hole between them for every 15 atoms. The crystal's carriers and moments are those of holes in its anions' p bands. A functional without exact exchange spreads such holes too far, and so can a hybrid on the same symmetric structure. A real crystal would probably trap them, on single anions or in bonds between two, and not be a magnetic metal."]}, "run_times": {"this_property": ["Our DFT code, r²SCAN single point with density of states, 2 runs (15 atoms, 245 k-points, 1,690-point k-mesh for the density of states, spin-polarised): 51 to 52 s each on 16 vCPUs (AMD EPYC).", "Of these, the runs added for the analysis of the shells (methods run: r²SCAN) used 14 vCPU-minutes.", "Of these, the runs added for the analysis of the Fermi level (methods run: r²SCAN) used 14 vCPU-minutes.", "A calculation may also rest on runs that weren't added for it."]}}